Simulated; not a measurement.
{"formula": "NiPd4Pt2", "space_group": "Cmmm", "property": "orbital make-up of the electronic states", "method": {"name": "r²SCAN, with Löwdin's projections of the states", "program": "our DFT code", "known_error": "In our tests on 61 crystals, our DFT code and VASP agreed within 0.05 eV on a centre and 1 point on a share nine times in ten, but another choice of orbitals often changes a share by 10 to 60% of itself, and typically moves a centre by 0.1 eV, or by 0.3 for an early metal's d and 0.7 for a metal's p."}, "notes": ["Our DFT code projects the states on free atoms' orbitals, made orthogonal by Löwdin's method, and our own script averages over energy, so counts and shares are approximate.", "A shell's centre is the mean energy of the middle 80% of its filled states, over all its element's atoms, and its marks are the means around their 10% and 90% points. Its count includes its share of the bonds, so a formally empty shell has one too.", "Energies are from the Fermi level, and states are counted down to −12 eV. A shell may have gaps between its marks, so its centre is a mean and needn't be a level. Weight in a distant band can pull a mark far out, and the centre too.", "Densities of states are of both spins, and are converged to about 5%, except beside narrow peaks and in dips. Those at the Fermi level are averaged over about 0.1 eV, so beside a steep edge they take in its tail.", "The rest of the states lies in shells that aren't named, such as most elements' outer s, or in no orbital, as between the atoms. Most metals' empty p shells aren't projected on, so their neighbours' counts and shares take in part of that weight.", "These states are calculated without spin–orbit coupling, which would split Pt 5d.", "The remaining notes are on the crystal's structure and ground state.", "r²SCAN can give a metal moments that are too large, or that the real one lacks, and can choose the wrong order."], "caution": "The crystal's structure or ground state is in some doubt; see the notes after the results.", "values": {"filled_shells": {"Ni 3d": {"electrons_per_atom": 8.7, "centre_eV": -2.19, "lower_mark_eV": -4.3, "upper_mark_eV": -0.6}, "Pd 4d": {"electrons_per_atom": 9.3, "centre_eV": -2.79, "lower_mark_eV": -5.0, "upper_mark_eV": -0.7}, "Pt 5d": {"electrons_per_atom": 8.9, "centre_eV": -3.17, "lower_mark_eV": -5.6, "upper_mark_eV": -0.6}}, "states_at_the_fermi_level_per_eV_per_atom": 1.1, "mean_states_per_eV_per_atom_in_ranges_from_the_fermi_level": {"−1.5 to 0 eV": 1.65, "−0.3 to 0 eV": 1.27, "0 to 0.3 eV": 1.01, "0 to 1.5 eV": 0.55}, "shares_at_the_fermi_level_percent": {"Pd 4d": 44, "Pt 5d": 35, "Ni 3d": 13, "the rest": 8}, "states_at_the_fermi_level_per_eV_per_atom_of_its_element": {"Ni 3d": 1.01, "Pd 4d": 0.85, "Pt 5d": 1.33}}, "structure": {"cell": {"a": 2.726, "b": 27.605, "c": 2.725}, "sites": [["Ni", "2a", 0, 0, 0], ["Pd", "4i", 0, 0.1354, 0], ["Pd", "4j", 0, 0.4382, 0.5], ["Pt", "4j", 0, 0.2911, 0.5]], "relaxed_in": "r²SCAN", "starting_structure": "a calculated one from the Alexandria database"}, "ground_state": {"method": "r²SCAN", "program": "our DFT code", "energy_above_hull_meV_per_atom": 75, "magnetic_order": "ferromagnetic", "kind_of_order_is_decided_in_this_method": false}, "notes_on_the_results": {"notes": ["Within 1.5 eV of the Fermi level the density of states, per eV and atom and averaged over about 0.1 eV, is highest (1.92) at −1.20 eV. Within 1.5 eV of the Fermi level it is lowest (0.25) at the upper end of that range.", "The remaining notes are on the crystal's structure and ground state.", "The magnetic order is undecided, since the lowest states are too close to rank with confidence."]}, "run_times": {"this_property": ["Our DFT code, r²SCAN single point with density of states (7 atoms, 13×13×13 k-mesh, 24×24×24 k-mesh for the density of states, spin-polarised): 3.3 min on 16 vCPUs (AMD EPYC)."]}}